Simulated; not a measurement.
{"formula": "AgPdCrO4", "space_group": "Imma", "property": "relaxed structure and formation energy", "method": {"name": "r²SCAN+U (U = 1 eV on Cr)", "program": "dft", "known_error": "On oxides and halides with a U in our tests, it missed measured formation enthalpies by 0.03 eV per atom and volumes by 1% on average. Its competing phases and elements may have used any of our builds. Put on one zero, their energies agreed within 0.13 meV per atom in nine of ten, but about one magnetic run in fifty ended in another state."}, "notes": ["A learned potential took the relaxation's first steps, and DFT finished it. No distortion of lower symmetry was looked for, except any that an order of spins or orbitals brings, so the crystal may be unstable against one.", "The hull is built from a list of measured and predicted phases of these elements, in the same method. Most of those were relaxed by a learned potential and then loosely by DFT, which in a few left the potential's cell as it was.", "The energies of the metals with a U, and of O₂, F₂ and Cl₂, each have a shift that is fitted to measured formation enthalpies.", "A label such as O1 counts that element's sites, in the structure's order.", "The formation energy is relative to fcc Ag, fcc Pd (ferromagnetic in r²SCAN, unlike the real metal; the moments lower that metal by about 10 meV per Pd atom), Cr's fitted energy and O₂'s fitted energy.", "Our list of phases has no other structure of this formula, so none was compared.", "Its gap is called direct or indirect in the zone of the magnetic cell, which is twice as large as the crystal's primitive cell and folds its bands.", "In our tests on oxides, the gap in r²SCAN with a U missed measured ones by 0.5 eV on average, and was about as often too wide as too narrow.", "r²SCAN+U can choose the wrong magnetic order, or give one to a crystal that really has none."], "structure": {"cell": {"a": 6.046, "b": 6.339, "c": 8.677}, "sites": [["Ag", "4e", 0, 0.25, 0.6401], ["Pd", "4a", 0, 0, 0], ["Cr", "4c", 0.25, 0.25, 0.25], ["O", "8h", 0, 0.0469, 0.2324], ["O", "8i", 0.2133, 0.25, 0.0203]], "relaxed_in": "r²SCAN+U (U = 1 eV on Cr)", "before_relaxation": {"source": "a calculated one from the Alexandria database", "space_group": "Imma", "cell": {"a": 6.196, "b": 6.418, "c": 8.792}, "sites": [["Ag", "4e", 0, 0.25, 0.6379], ["Pd", "4a", 0, 0, 0], ["Cr", "4c", 0.25, 0.25, 0.25], ["O", "8h", 0, 0.0466, 0.2334], ["O", "8i", 0.2119, 0.25, 0.018]]}}, "values": {"formation_energy_eV_per_atom": -1.156, "energy_above_hull_meV_per_atom": 46, "band_gap_eV": 0.69, "gap_is_direct": false, "least_direct_gap_eV": 0.75, "density_g_per_cm3": 6.6, "volume_Å3_per_atom": 11.88, "magnetic_order": "antiferromagnetic", "kind_of_order_is_decided_in_this_method": true, "net_moment_μB_per_formula_unit": 0.0, "dimensions_of_bonding": 3, "is_polar": false, "nearest_neighbours_Å": {"Cr–O": 1.99, "Pd–O": 2.04, "Ag–O": 2.18}, "neighbours": {"Ag": "4 O (2 at 2.18 and 2 at 2.22 Å) [AgO₄ tetrahedron, angles 102 to 119°]", "Pd": "6 O (2 at 2.04 and 4 at 2.05 Å) [PdO₆ octahedron, angles 78 to 102°]", "Cr": "6 O (4 at 1.99 and 2 at 2.01 Å) [CrO₆ octahedron, angles 81 to 99°]", "O1": "2 Cr at 1.99 Å, 1 Pd at 2.04 Å and 1 Ag at 2.18 Å", "O2": "1 Cr at 2.01 Å, 2 Pd at 2.05 Å and 1 Ag at 2.22 Å"}, "shortest_distances_of_other_pairs_Å": {"Cr–Cr": 3.02, "Pd–Cr": 3.08, "Pd–Pd": 3.17, "Ag–Pd": 3.5, "Ag–Ag": 3.57, "Ag–Cr": 3.64}, "lowest_mixture_of_other_formulas": [{"formula": "AgPd3O6", "space_group": "Cmmm", "share_of_atoms": 0.476, "formation_energy_eV_per_atom": -0.578, "structure_is_from": "OQMD"}, {"formula": "AgCrO2", "space_group": "R-3m", "share_of_atoms": 0.381, "formation_energy_eV_per_atom": -1.653, "structure_is_from": "the Materials Project"}, {"formula": "CrO2", "space_group": "P4_2/mnm", "share_of_atoms": 0.143, "formation_energy_eV_per_atom": -2.077, "structure_is_from": "the Materials Project"}], "energy_above_that_mixture_meV_per_atom": 46}, "notes_on_the_results": {"notes": ["Through its 4 O, Ag shares corners with 6 Pd and 6 Cr. Through its 6 O, Pd shares edges with 2 Pd and 4 Cr, and corners with 6 Ag. Through its 6 O, Cr shares edges with 4 Pd and 2 Cr, and corners with 6 Ag.", "Occupations of the d shells' natural orbitals, out of 1 for each spin, with U = 1 eV on Cr: Cr, majority 0.98, 0.96 × 2, 0.33, 0.31 and minority 0.25, 0.24, 0.10, 0.08 × 2."]}, "run_times": {"relaxation_and_ground_state": ["The learned potential PET-OMat, first guess at the structure, which DFT may not use (14 atoms): 14 s on 4 vCPUs (Intel Xeon).", "r²SCAN+U single point, 5 runs (14 atoms): from 13 s (5×5×5 k-mesh, light settings) to 20 s (6×6×6 k-mesh, spin-polarised) on 4 vCPUs (AMD EPYC), summing to 76 s.", "r²SCAN+U single point, 8 runs (spin-polarised): from 8 s (14 atoms, 5×5×5 k-mesh, light settings) to 27 s (28 atoms, 64 k-points, light settings) on 16 vCPUs (AMD EPYC), summing to 2.4 min.", "r²SCAN+U relaxation, 2 runs (spin-polarised): 13 s (14 atoms, 5×5×5 k-mesh, 6 steps) and 27 s (28 atoms, 72 k-points, 4 steps) on 16 vCPUs (AMD EPYC).", "r²SCAN+U single point with band energies, 3 runs (28 atoms, 108 k-points, spin-polarised): from 23 s (bands at 10 k-points) to 53 s (bands at 103 k-points) on 16 vCPUs (AMD EPYC), summing to 1.8 min.", "Together these used 84 vCPU-minutes."]}}